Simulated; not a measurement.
{"material": "Sb(0001) on Ta₂C(01−11) (anti-CdI₂ structure)", "family": "metal films on conducting carbides and nitrides", "design": {"metal": "Sb(0001)", "substrate": "Ta2C(01-11)"}, "interface": "Sb(0001) on Ta₂C(01−11) (anti-CdI₂ structure)", "metal_structure": "α-arsenic", "model": "A clean film on a clean face, at 0 K. It is strained to a common cell with at least six of its atoms to a layer, and never to a smaller one or a multiple of that, even where the two lattices match, so it usually meets the face at many different sites. The work of adhesion is the work to part them, or twice the metal's surface energy if that is less. The contact angle follows from it by the Young–Dupré equation.", "method": "r²SCAN+rVV10 with PAW at 450 eV, in the DFT code. The learned potential PET-MAD searched for the face's reconstruction and the film's placing, and DFT relaxed the lowest that it found, with the ceramic's lower half held and the film's outer layers rigid. There is no dipole correction. The metal's surface energy is for the film's own strain, by r²SCAN+rVV10, with its own PAW datasets and a smooth cutoff centred on 300 eV. The crystal was strained in the plane as the film is, and its planes' spacing was relaxed. A slab of eight such planes, with one cell in the plane and so no room to reconstruct, was relaxed along its normal, and counted from that crystal. Left free, its planes had moved sideways by under 0.5 Å. With no strain that method gives 0.29 J/m², against 0.30 at 450 eV in the DFT code. Each material's crystal, the ceramic's surface energy and an insulator's band edges were calculated once beforehand, and aren't among this design's timed runs. The crystals and edges are from the DFT code, and a surface energy whose method isn't given above is from the DFT code.", "check_against_measurements": {"summary": "The work of adhesion was compared with published wetting, mostly read at second hand (Samsonov 1980, Xiao 1996, Nicholas 1998, Frage 2002, and others). Nearly all is of liquid drops, whose works were divided by 0.78, the median ratio of the liquids' measured tensions to the calculated surface energies. Only six pairs on these crystals were scored, too few for a verdict. Changes between Ag, Cu, Co and Ni on TiN were 0.89 J/m² off, against 1.68 for predicting none. The one change of substrate was 2.7 J/m² off, against a single doubtful angle for Co on ZrN, so the least change is supported only for a change of metal. On TiN and TiC, Ag, Cu, Co and Sn came out 0.5 to 1.2 J/m² too high. Pairs that reacted in the laboratory or were disputed were left out, though some are allowed here, such as Co on TiC. The angle was not scored, and the height is unchecked. Those six are all on the rock salt structure. Two that were found later, Cu on Mo₂C and Ag on Ti₂SnC, were missed by 0.1 and 0.2 J/m². The second was calculated to wet fully, so its value is just twice silver's surface energy. The other structures are unchecked, as are films of Sb, Bi and compounds.", "properties": {"work of adhesion": {"bar": "missed, with an error in a change of 1.30 J/m² where at most 0.45 was allowed, on 4 independent changes where 8 were needed", "least_change_taken_as_resolved": "1.5 J/m²"}}}, "caution": "Some of these results are doubtful; see the notes after them.", "work_of_adhesion_J_per_m2": 0.47, "work_to_part_J_per_m2": 1.41, "work_to_part_before_sides_relax_J_per_m2": 2.07, "work_to_part_by_PET_MAD_J_per_m2": 1.05, "given_back_as_sides_relax_J_per_m2": {"film": 0.48, "ceramic": 0.18}, "contact_angle_degrees": 0, "metal_surface_energy_J_per_m2": 0.23, "ceramic_surface_energy_mean_of_both_faces_J_per_m2": 3.0, "first_layer_above_highest_ceramic_atom_angstrom": 2.31, "first_layer_to_nearest_ceramic_atom": {"Sb–Ta": {"least_angstrom": 2.78, "mean_angstrom": 2.9, "film_atoms": 8, "film_atoms_near_the_least": 8, "near_means_within_angstrom": 0.35}, "Sb–C": {"least_angstrom": 3.03, "mean_angstrom": 3.28, "film_atoms": 8, "film_atoms_near_the_least": 6, "near_means_within_angstrom": 0.35}}, "in_the_top_angstrom_of_a_cell_of_the_bare_face": "1 C and 2 Ta", "area_angstrom2": 122.0, "film_principal_strains": [-0.0087, -0.0516], "angle_as_laid_between_film_shortest_in_plane_bond_and_face_shortest_repeat_degrees": 19.9, "k_mesh": [4, 2, 1], "crystals": ["Ta₂C is indexed in P-3m1, with a = 3.103 Å, c = 4.933 Å, as DFT relaxed it. It started from the Crystallography Open Database's entry 8101059, which PET-MAD relaxed first.", "Sb is indexed in R-3m, with a = 4.328 Å, c = 11.344 Å, as DFT relaxed it. It started from the Crystallography Open Database's entry 9009655, which PET-MAD relaxed first."], "structure_relaxed_by_PET_MAD": {"cell_angstrom": [[-4.654, -5.617, 0.0], [12.411, -11.234, 0.0], [0.0, 0.0, 30.231]], "elements": ["Ta", "Ta", "Ta", "Ta", "Ta", "Ta", "Ta", "C", "C", "C", "C", "C", "C", "C", "Ta", "Ta", "Ta", "Ta", "Ta", "Ta", "Ta", "Ta", "Ta", "Ta", "Ta", "Ta", "Ta", "Ta", "C", "C", "C", "C", "C", "C", "C", "Ta", "Ta", "Ta", "Ta", "Ta", "Ta", "Ta", "Ta", "Ta", "Ta", "Ta", "Ta", "Ta", "Ta", "C", "C", "C", "C", "C", "C", "C", "Ta", "Ta", "Ta", "Ta", "Ta", "Ta", "Ta", "Ta", "Ta", "Ta", "Ta", "Ta", "Ta", "Ta", "C", "C", "C", "C", "C", "C", "C", "Ta", "Ta", "Ta", "Ta", "Ta", "Ta", "Ta", "Sb", "Sb", "Sb", "Sb", "Sb", "Sb", "Sb", "Sb", "Sb", "Sb", "Sb", "Sb", "Sb", "Sb", "Sb", "Sb", "Sb", "Sb", "Sb", "Sb", "Sb", "Sb", "Sb", "Sb", "Sb", "Sb", "Sb", "Sb", "Sb", "Sb", "Sb", "Sb", "Sb", "Sb", "Sb", "Sb", "Sb", "Sb", "Sb", "Sb", "Sb", "Sb", "Sb", "Sb", "Sb", "Sb", "Sb", "Sb"], "positions_angstrom": [[0.0, -4.563, 5.564], [4.655, -10.181, 5.564], [3.103, -4.563, 5.564], [-3.102, -4.563, 5.564], [7.757, -10.181, 5.564], [1.552, -10.181, 5.564], [10.86, -10.181, 5.564], [-1.551, -3.072, 5.5], [3.103, -8.689, 5.5], [1.552, -3.072, 5.5], [7.757, -14.306, 5.5], [6.206, -8.689, 5.5], [0.0, -8.689, 5.5], [9.309, -8.689, 5.5], [0.0, -1.592, 5.847], [4.654, -7.21, 5.847], [-1.551, -7.21, 5.847], [9.309, -12.827, 5.847], [7.757, -7.21, 5.847], [1.552, -7.21, 5.847], [6.206, -12.827, 5.847], [-1.552, -3.292, 7.819], [3.102, -8.91, 7.819], [1.551, -3.292, 7.819], [7.757, -14.527, 7.819], [6.205, -8.91, 7.819], [-0.0, -8.91, 7.819], [9.308, -8.91, 7.819], [-0.0, -1.761, 7.987], [4.654, -7.378, 7.987], [-1.551, -7.378, 7.987], [9.308, -12.995, 7.987], [7.757, -7.378, 7.987], [1.551, -7.378, 7.987], [6.206, -12.995, 7.987], [10.86, -11.466, 8.174], [3.103, -5.849, 8.174], [-3.103, -5.849, 8.174], [7.757, -11.466, 8.174], [6.206, -5.849, 8.174], [-0.0, -5.849, 8.174], [4.654, -11.466, 8.174], [0.004, -1.996, 10.194], [4.653, -7.612, 10.196], [-1.562, -7.61, 10.189], [9.309, -13.233, 10.185], [7.748, -7.619, 10.189], [1.55, -7.615, 10.189], [6.202, -13.232, 10.17], [10.856, -11.702, 10.38], [3.102, -6.084, 10.363], [-3.105, -6.083, 10.388], [7.755, -11.702, 10.386], [6.209, -6.085, 10.388], [-0.004, -6.084, 10.39], [4.646, -11.702, 10.378], [-1.559, -4.565, 10.518], [3.096, -10.174, 10.5], [1.548, -4.56, 10.503], [7.758, -15.8, 10.503], [6.199, -10.176, 10.5], [4.655, -4.569, 10.5], [9.301, -10.176, 10.502], [10.85, -11.831, 12.528], [3.098, -6.212, 12.512], [-3.121, -6.216, 12.581], [7.75, -11.857, 12.523], [6.22, -6.218, 12.565], [-0.013, -6.222, 12.524], [4.656, -11.856, 12.512], [-1.559, -4.721, 12.774], [3.122, -10.309, 12.723], [1.556, -4.738, 12.747], [7.73, -15.945, 12.761], [6.187, -10.373, 12.716], [4.665, -4.734, 12.738], [9.29, -10.344, 12.752], [0.001, -3.283, 12.895], [4.664, -8.877, 12.842], [3.104, -3.264, 12.839], [9.29, -14.507, 12.826], [7.748, -8.895, 12.891], [1.543, -8.877, 12.846], [6.181, -14.501, 12.817], [-0.24, -8.451, 15.34], [-4.2, -9.757, 15.64], [2.651, -11.58, 15.32], [-1.106, -12.654, 15.172], [5.842, -13.988, 15.527], [2.128, -15.431, 15.482], [9.023, -17.078, 15.5], [5.108, -18.491, 15.132], [-3.412, -12.204, 16.978], [-2.591, -7.988, 17.204], [-0.495, -15.05, 16.666], [0.385, -10.832, 17.006], [2.88, -17.808, 16.988], [3.502, -13.606, 17.19], [5.788, -20.681, 17.064], [6.588, -16.512, 16.896], [-1.983, -10.28, 19.439], [-1.208, -6.067, 19.439], [1.119, -13.089, 19.439], [1.895, -8.876, 19.439], [4.222, -15.897, 19.439], [4.998, -11.684, 19.439], [7.325, -18.706, 19.439], [8.101, -14.493, 19.439], [-0.432, -8.408, 20.949], [-4.31, -9.812, 20.949], [2.671, -11.216, 20.949], [-1.208, -12.621, 20.949], [5.774, -14.025, 20.949], [1.895, -15.429, 20.949], [8.876, -16.833, 20.949], [4.998, -18.238, 20.949], [-3.535, -12.152, 23.22], [-2.759, -7.94, 23.22], [-0.432, -14.961, 23.22], [0.344, -10.748, 23.22], [2.671, -17.77, 23.22], [3.447, -13.557, 23.22], [5.774, -20.578, 23.22], [6.549, -16.365, 23.22], [-1.983, -10.28, 24.731], [-1.208, -6.067, 24.731], [1.119, -13.089, 24.731], [1.895, -8.876, 24.731], [4.222, -15.897, 24.731], [4.998, -11.684, 24.731], [7.325, -18.706, 24.731], [8.101, -14.493, 24.731]]}, "structure_relaxed_by_DFT": {"cell_angstrom": [[-4.654, -5.617, 0.0], [12.411, -11.234, 0.0], [0.0, 0.0, 30.231]], "elements": ["Ta", "Ta", "Ta", "Ta", "Ta", "Ta", "Ta", "C", "C", "C", "C", "C", "C", "C", "Ta", "Ta", "Ta", "Ta", "Ta", "Ta", "Ta", "Ta", "Ta", "Ta", "Ta", "Ta", "Ta", "Ta", "C", "C", "C", "C", "C", "C", "C", "Ta", "Ta", "Ta", "Ta", "Ta", "Ta", "Ta", "Ta", "Ta", "Ta", "Ta", "Ta", "Ta", "Ta", "C", "C", "C", "C", "C", "C", "C", "Ta", "Ta", "Ta", "Ta", "Ta", "Ta", "Ta", "Ta", "Ta", "Ta", "Ta", "Ta", "Ta", "Ta", "C", "C", "C", "C", "C", "C", "C", "Ta", "Ta", "Ta", "Ta", "Ta", "Ta", "Ta", "Sb", "Sb", "Sb", "Sb", "Sb", "Sb", "Sb", "Sb", "Sb", "Sb", "Sb", "Sb", "Sb", "Sb", "Sb", "Sb", "Sb", "Sb", "Sb", "Sb", "Sb", "Sb", "Sb", "Sb", "Sb", "Sb", "Sb", "Sb", "Sb", "Sb", "Sb", "Sb", "Sb", "Sb", "Sb", "Sb", "Sb", "Sb", "Sb", "Sb", "Sb", "Sb", "Sb", "Sb", "Sb", "Sb", "Sb", "Sb"], "positions_angstrom": [[0.0, -4.563, 5.564], [4.655, -10.181, 5.564], [3.103, -4.563, 5.564], [-3.102, -4.563, 5.564], [7.757, -10.181, 5.564], [1.552, -10.181, 5.564], [10.86, -10.181, 5.564], [-1.551, -3.072, 5.5], [3.103, -8.689, 5.5], [1.552, -3.072, 5.5], [7.757, -14.306, 5.5], [6.206, -8.689, 5.5], [0.0, -8.689, 5.5], [9.309, -8.689, 5.5], [0.0, -1.592, 5.847], [4.654, -7.21, 5.847], [-1.551, -7.21, 5.847], [9.309, -12.827, 5.847], [7.757, -7.21, 5.847], [1.552, -7.21, 5.847], [6.206, -12.827, 5.847], [-1.552, -3.292, 7.819], [3.102, -8.91, 7.819], [1.551, -3.292, 7.819], [7.757, -14.527, 7.819], [6.205, -8.91, 7.819], [-0.0, -8.91, 7.819], [9.308, -8.91, 7.819], [0.0, -1.761, 7.987], [4.654, -7.378, 7.987], [-1.551, -7.378, 7.987], [9.308, -12.995, 7.987], [7.757, -7.378, 7.987], [1.551, -7.378, 7.987], [6.206, -12.995, 7.987], [10.86, -11.466, 8.174], [3.103, -5.849, 8.174], [-3.103, -5.849, 8.174], [7.757, -11.466, 8.174], [6.206, -5.849, 8.174], [0.0, -5.849, 8.174], [4.654, -11.466, 8.174], [0.007, -1.994, 10.171], [4.652, -7.612, 10.175], [-1.566, -7.601, 10.16], [9.312, -13.225, 10.159], [7.755, -7.6, 10.177], [1.537, -7.621, 10.163], [6.212, -13.225, 10.151], [10.859, -11.691, 10.35], [3.092, -6.073, 10.331], [-3.106, -6.069, 10.356], [7.762, -11.686, 10.359], [6.204, -6.08, 10.381], [-0.019, -6.077, 10.339], [4.651, -11.688, 10.343], [-1.56, -4.535, 10.51], [3.095, -10.158, 10.513], [1.521, -4.541, 10.483], [7.759, -15.777, 10.503], [6.208, -10.154, 10.49], [4.654, -4.545, 10.499], [9.316, -10.153, 10.499], [10.871, -11.849, 12.491], [3.062, -6.23, 12.47], [-3.115, -6.233, 12.536], [7.77, -11.867, 12.496], [6.194, -6.229, 12.581], [-0.029, -6.219, 12.486], [4.685, -11.848, 12.486], [-1.559, -4.728, 12.734], [3.123, -10.355, 12.679], [1.541, -4.758, 12.71], [7.739, -15.984, 12.766], [6.196, -10.381, 12.703], [4.604, -4.743, 12.67], [9.333, -10.363, 12.734], [-0.001, -3.278, 12.92], [4.656, -8.905, 12.916], [3.051, -3.286, 12.78], [9.278, -14.511, 12.854], [7.746, -8.941, 12.874], [1.535, -8.958, 12.954], [6.221, -14.496, 12.829], [-0.074, -7.604, 14.916], [-3.841, -9.882, 15.618], [3.368, -12.516, 14.875], [-0.636, -12.493, 15.014], [6.38, -14.345, 15.652], [2.657, -15.972, 15.519], [9.36, -17.151, 15.515], [5.597, -18.777, 15.077], [-2.866, -12.263, 16.951], [-2.093, -8.141, 17.032], [-0.139, -15.353, 15.74], [1.409, -10.468, 15.572], [3.382, -18.207, 17.17], [3.951, -14.074, 17.215], [6.211, -20.889, 17.187], [6.98, -16.798, 16.984], [-1.569, -10.56, 19.454], [-0.794, -6.347, 19.454], [1.534, -13.368, 19.454], [2.309, -9.155, 19.454], [4.636, -16.177, 19.454], [5.412, -11.964, 19.454], [7.739, -18.985, 19.454], [8.515, -14.772, 19.454], [-0.018, -8.687, 20.964], [-3.896, -10.091, 20.964], [3.085, -11.496, 20.964], [-0.794, -12.9, 20.964], [6.188, -14.304, 20.964], [2.309, -15.709, 20.964], [9.291, -17.113, 20.964], [5.412, -18.517, 20.964], [-3.121, -12.432, 23.235], [-2.345, -8.219, 23.235], [-0.018, -15.24, 23.235], [0.758, -11.028, 23.235], [3.085, -18.049, 23.235], [3.861, -13.836, 23.235], [6.188, -20.858, 23.235], [6.964, -16.645, 23.235], [-1.569, -10.56, 24.746], [-0.794, -6.347, 24.746], [1.534, -13.368, 24.746], [2.309, -9.155, 24.746], [4.636, -16.177, 24.746], [5.412, -11.964, 24.746], [7.739, -18.985, 24.746], [8.515, -14.772, 24.746]]}, "work_of_adhesion_is_capped": "The calculated work to part is larger than the metal's own work of cohesion, so the work of adhesion is the latter. The work to part is the interface's, and a margin of under about 0.1 J/m² doesn't settle which would break first.", "notes_on_the_results": {"warnings": ["The first layer's atoms have moved sideways against one another by 0.6 Å in rms, so that layer has turned or rearranged under the rest of the film, and the results are for that structure. In PET-MAD this placing takes 1.05 J/m² to part, against a median of 1.17 for all 16.", "To fit the cell, the film's area is reduced by over 5%. The metal's surface energy is that strained film's. The comparison with measurements used unstrained ones, so it doesn't test this one.", "The work to part, the contact angle and any cap on the work of adhesion are the strained film's too. A thick film or a drop would shed the strain, and its values would need a less strained cell."]}, "run_times": ["search of a film's placings with PET-MAD (132 atoms): 87 s on 16 vCPUs (AMD EPYC).", "r²SCAN+rVV10 relaxation of a slab, 6 runs (48 to 132 atoms): 46 to 4,992 s each on 16 vCPUs (AMD EPYC, Intel Xeon).", "r²SCAN+rVV10 relaxation of a metal's crystal and slab, 4 runs (8 atoms): 15 to 61 s each on 16 vCPUs (AMD EPYC, Intel Xeon)."]}